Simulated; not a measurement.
{"formula": "Cs3NbSe4", "space_group": "Pnma", "property": "Bader charges", "method": {"name": "r²SCAN+rVV10, with Bader's analysis of the density", "program": "our DFT code", "known_error": "In our tests on over 100 crystals, our DFT code's and VASP's mean charges of an element differed by 0.01 e in the median, and by about 0.3 e at most, in perchlorates, where our DFT code's match a calculation with all the electrons."}, "notes": ["A Bader charge is not an oxidation state: in a salt it's usually smaller, and in an alloy it also counts how the atoms share the space.", "Our own script averages the atoms' charges, and gives any maximum of the density on a bond between two like atoms of a non-metal or metalloid to those atoms.", "The remaining notes are on the crystal's structure and ground state.", "The gap in r²SCAN+rVV10 is typically 20 to 30% too narrow, by our tests."], "caution": "The crystal's structure or ground state is in some doubt; see the notes after the results.", "values": {"mean_charges_e": {"Cs": 0.8, "Nb": 1.7, "Se": -1.02}, "mean_basin_volumes_Å3": {"Cs": 39.5, "Nb": 15.8, "Se": 43.6}}, "structure": {"cell": {"a": 10.241, "b": 11.822, "c": 10.249}, "sites": [["Cs", "4c", 0.1449, 0.25, 0.093], ["Cs", "8d", 0.0462, 0.5398, 0.2935], ["Nb", "4c", 0.2205, 0.25, 0.5203], ["Se", "4c", 0.0029, 0.25, 0.4303], ["Se", "4c", 0.2058, 0.25, 0.7536], ["Se", "8d", 0.1672, 0.5817, 0.9532]], "relaxed_in": "r²SCAN+rVV10", "starting_structure": "a measured one from the Crystallography Open Database"}, "ground_state": {"method": "r²SCAN+rVV10", "program": "our DFT code", "energy_above_hull_meV_per_atom": 0, "magnetic_order": "none"}, "notes_on_the_results": {"notes": ["The remaining notes are on the crystal's structure and ground state.", "Learned potentials relaxed some other structures of this formula and put them higher, and DFT didn't calculate them, so one may still be lower."]}, "run_times": {"this_property": ["Our DFT code, r²SCAN+rVV10 single point with Bader charges (32 atoms, 36 k-points): 44 s on 16 vCPUs (AMD EPYC)."]}}